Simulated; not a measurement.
{"formula": "Li2CN2", "space_group": "I4/mmm", "property": "point defect", "of": {"defect": "P on N's site"}, "method": {"name": "HSE06 supercell at one k-point, with the atoms held where r²SCAN left them after a search in PBEsol, and corrected for its size", "program": "VASP 6.6.1, with our DFT code for the band gap and the permittivities, and pydefect 0.10.1 for the correction", "known_error": "This sort of defect wasn't checked systematically, but donors' levels deeper than 0.1 eV were 0.3 eV from measured ones on average, and anion vacancies' 0.5 eV; it binds localised holes less deeply than our study in r²SCAN, by up to 2 eV in the widest gaps."}, "notes": ["Charges from +2 to −2 were calculated, in a supercell of 80 atoms whose images lie 10.3 Å apart. There, at one mean-value k-point, away from Γ, VASP relaxed 15 defect structures with PBEsol, and then, with r²SCAN, the best at each charge that the defect held. A relaxation stops, often at its first step in the second functional, once it is predicted to gain under 4 meV more in the first or 8 meV in the second, and that gain is counted. One that runs out of steps may have up to 50 meV left. The size correction (after Kumagai and Oba) uses a static permittivity of 4.0 to 7.0 by axis.", "An electron that might trap itself beside it wasn't sought.", "The remaining notes are on the crystal's structure and ground state.", "The gap in r²SCAN is typically 20 to 30% too narrow, by our tests."], "caution": "Some of these results are doubtful; see the notes after them.", "structure": {"cell": {"a": 3.656, "c": 8.705}, "sites": [["Li", "4d", 0, 0.5, 0.25], ["C", "2a", 0, 0, 0], ["N", "4e", 0, 0, 0.141]], "relaxed_in": "r²SCAN", "starting_structure": "a measured one from the Crystallography Open Database"}, "values": {"stable_charges": null, "transition_levels": null}, "ground_state": {"method": "r²SCAN", "program": "our DFT code", "energy_above_hull_meV_per_atom": 0, "magnetic_order": "none"}, "notes_on_the_results": {"notes": ["VASP then ran HSE06 on two of the defect's structures and on the perfect cell, with the atoms held. Those are the states that were stable in r²SCAN or might become so, and the hybrid hasn't tested any other charge. The valence-band top is the perfect cell's highest level, moved by r²SCAN's step from its k-point to the true top, and the gap of 4.9 eV is HSE06's by our DFT code.", "Its levels in HSE06 aren't settled, since the study in r²SCAN, with self-interaction taken out, traps a hole on it, and the hybrid binds it less than that study does, and by under 0.6 eV if at all, on a structure from that study.", "Counting from the valence-band top, the study from r²SCAN's energies, in the same gap, has (+1/0) at 1.12 eV. That study's energy at a charge of +1 isn't plain r²SCAN's, whose self-interaction tends to spread a carrier. The trapped hole's energy is taken from its orbital, as calculated in the same structure without that carrier.", "These further numbers aren't settled. By HSE06's own states, at +1 and 0, (+1/0) lies 0.47 eV above the valence-band top.", "The remaining notes are on the crystal's structure and ground state.", "Learned potentials relaxed some other structures of this formula and put them higher, and DFT didn't calculate them, so one may still be lower."]}, "run_times": {"this_property": ["Our DFT code, r²SCAN single point (5 atoms, 147 k-points): 4 s on 4 vCPUs (AMD EPYC).", "Our DFT code, HSE06 single point with band energies (5 atoms, 75 k-points, bands at 1 k-point): 4 s on 16 vCPUs (AMD EPYC).", "Our DFT code, r²SCAN single point with band energies (5 atoms, 432 k-points, bands at 4 k-points): 5 s on 4 vCPUs (AMD EPYC).", "Our DFT code, r²SCAN DFPT Γ-point phonons, permittivity and Born charges with their ground state (5 atoms, 147 k-points, further k-points of its own for the field's response): 12 s on 4 vCPUs (AMD EPYC).", "pydefect, finite-size charge corrections, 21 runs: 2 to 7 s each on 4 vCPUs, summing to 71 s.", "Its runs, timed or not, include those on the perfect crystal, and the semilocal search for the defect's structures."]}}